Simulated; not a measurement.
{"formula": "La2MnAlO6", "space_group": "P4/mmm", "property": "relaxed structure and formation energy", "method": {"name": "r²SCAN+U (U = 1.7 eV on Mn)", "program": "dft", "known_error": "On oxides and halides with a U in our tests, it missed measured formation enthalpies by 0.03 eV per atom and volumes by 1% on average. Its competing phases and elements may have used any of our builds. Put on one zero, their energies agreed within 0.13 meV per atom in nine of ten, but about one magnetic run in fifty ended in another state."}, "notes": ["A learned potential took the relaxation's first steps, and DFT finished it. No distortion of lower symmetry was looked for, except any that an order of spins or orbitals brings, so the crystal may be unstable against one.", "The hull is built from a list of measured and predicted phases of these elements, in the same method. Most of those were relaxed by a learned potential and then loosely by DFT, which in a few left the potential's cell as it was.", "The energies of the metals with a U, and of O₂, F₂ and Cl₂, each have a shift that is fitted to measured formation enthalpies.", "The states at the Fermi level are averaged over about 0.1 eV.", "A label such as O1 counts that element's sites, in the structure's order.", "The formation energy is relative to double hcp La, Mn's fitted energy, fcc Al and O₂'s fitted energy.", "Our list of phases has no other structure of this formula, so none was compared.", "r²SCAN+U can choose the wrong magnetic order, or give one to a crystal that really has none."], "caution": "Some of these results are doubtful; see the notes after them.", "structure": {"cell": {"a": 3.844, "c": 7.72}, "sites": [["La", "2g", 0, 0, 0.2537], ["Mn", "1c", 0.5, 0.5, 0], ["Al", "1d", 0.5, 0.5, 0.5], ["O", "2e", 0, 0.5, 0.5], ["O", "2f", 0, 0.5, 0], ["O", "2h", 0.5, 0.5, 0.2598]], "relaxed_in": "r²SCAN+U (U = 1.7 eV on Mn)", "before_relaxation": {"source": "a calculated one from the Alexandria database", "space_group": "P4/mmm", "cell": {"a": 3.881, "c": 7.749}, "sites": [["La", "2g", 0, 0, 0.2535], ["Mn", "1c", 0.5, 0.5, 0], ["Al", "1d", 0.5, 0.5, 0.5], ["O", "2e", 0, 0.5, 0.5], ["O", "2f", 0, 0.5, 0], ["O", "2h", 0.5, 0.5, 0.2596]]}}, "values": {"formation_energy_eV_per_atom": -3.312, "energy_above_hull_meV_per_atom": 46, "band_gap_eV": 0.0, "states_at_fermi_level_per_eV_per_atom": 0.08, "unenhanced_sommerfeld_coefficient_mJ_per_K2_per_mol_of_atoms": 0.18, "density_g_per_cm3": 6.63, "volume_Å3_per_atom": 11.41, "magnetic_order": "antiferromagnetic", "kind_of_order_is_decided_in_this_method": false, "net_moment_μB_per_formula_unit": 0.0, "dimensions_of_bonding": 3, "is_polar": false, "nearest_neighbours_Å": {"Al–O": 1.85, "Mn–O": 1.92, "La–O": 2.7}, "neighbours": {"La": "12 O (4 at 2.70, 4 at 2.72 and 4 at 2.74 Å) [LaO₁₂ cuboctahedron]", "Mn": "6 O (4 at 1.92 and 2 at 2.01 Å) [MnO₆ octahedron]", "Al": "6 O (2 at 1.85 and 4 at 1.92 Å) [AlO₆ octahedron]", "O1": "2 Al at 1.92 Å (180° apart) and 4 La at 2.70 Å", "O2": "2 Mn at 1.92 Å (180° apart) and 4 La at 2.74 Å", "O3": "1 Al at 1.85 Å, 1 Mn at 2.01 Å (Al–O–Mn 180°) and 4 La at 2.72 Å"}, "shortest_distances_of_other_pairs_Å": {"La–Al": 3.32, "La–Mn": 3.35, "La–La": 3.8, "Mn–Mn": 3.84, "Al–Al": 3.84, "Mn–Al": 3.86}, "lowest_mixture_of_other_formulas": [{"formula": "LaAlO3", "space_group": "R-3c", "share_of_atoms": 0.5, "formation_energy_eV_per_atom": -3.706, "structure_is_from": "the Materials Project"}, {"formula": "LaMnO3", "space_group": "Pnma", "share_of_atoms": 0.5, "formation_energy_eV_per_atom": -3.01, "structure_is_from": "the Materials Project"}], "energy_above_that_mixture_meV_per_atom": 46}, "notes_on_the_results": {"notes": ["Through its 12 O, La shares faces with 6 La, 4 Mn and 4 Al, and corners with 12 La. Through its 6 O, Mn shares faces with 8 La, and corners with 4 Mn (Mn–O–Mn 180°) and 2 Al. Through its 6 O, Al shares faces with 8 La, and corners with 2 Mn and 4 Al (Al–O–Al 180°).", "The magnetic order is undecided, since the lowest states are too close to rank with confidence.", "The Mn ions lie on a symmetry axis and, by a rough count from the net moment, may have their d level partly filled, and no run started from a Jahn–Teller distortion that alternates from ion to ion. So r²SCAN+U could have missed a gap that needs such a distortion, or an order of the orbitals or charges.", "Occupations of the d shells' natural orbitals, out of 1 for each spin, with U = 1.7 eV on Mn: Mn, majority 0.99 × 3, 0.80, 0.68 and minority 0.21, 0.18, 0.08 × 3.", "The electrons with a U may settle in several states, and this is the lowest that a search found in this cell.", "Its electrons could fill whole bands, but these overlap the next by at least 1.47 eV.", "The crystal comes out as a metal with its U, which suits insulators: a U favours moments, and an order of charges or orbitals that would open a gap can be missed."]}, "run_times": {"relaxation_and_ground_state": ["The learned potential PET-OMat, first guess at the structure, which DFT may not use (10 atoms): 11 s on 4 vCPUs (AMD EPYC).", "r²SCAN+U single point, 13 runs (spin-polarised): from 9 s (20 atoms, 32 k-points, light settings) to 26 s (10 atoms, 784 k-points) on 4 vCPUs (AMD EPYC), summing to 3.1 min.", "r²SCAN+U single point, 7 runs (spin-polarised): from 9 s (20 atoms, 144 k-points, light settings) to 29 s (40 atoms, 96 k-points, light settings) on 16 vCPUs (AMD EPYC), summing to 2.0 min.", "r²SCAN+U search for the lowest filling of the orbitals, 2 runs (spin-polarised, light settings): 7 s (10 atoms, 32 k-points) and 7 s (20 atoms, 16 k-points) on 4 vCPUs (AMD EPYC).", "r²SCAN+U relaxation, 4 runs (spin-polarised): from 15 s (20 atoms, 100 k-points, 6 steps) to 49 s (40 atoms, 196 k-points, 6 steps) on 16 vCPUs (AMD EPYC), summing to 1.8 min.", "r²SCAN+U single point with band energies (20 atoms, 392 k-points, bands at 111 k-points, spin-polarised): 34 s on 16 vCPUs (AMD EPYC).", "Together these used 83 vCPU-minutes."]}}